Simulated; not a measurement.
{"formula": "CaTa4O8", "space_group": "Cm", "property": "electric field gradients and quadrupole couplings", "method": {"name": "r²SCAN", "program": "dft", "known_error": "In our tests on 74 crystals, 83 quadrupole couplings of various elements lay typically 10% from the measured ones, and within 25% four times in five, though small ones can be far off."}, "notes": ["The gradients are for atoms at rest. Vzz is the tensor's principal value of largest size. A coupling is the size of eQVzz/h, for the isotope's tabulated quadrupole moment Q (Stone, IAEA, INDC(NDS)-0833, 2021). A site's number counts its element's sites in the structure's order.", "Spin–orbit coupling is left out, which can move the gradients at and beside Ta. In our tests it moved some heavy elements' by next to nothing, and Bi's in Bi₂Se₃ by over half."], "caution": "Some of these results are doubtful; see the notes after them.", "structure": {"cell": {"a": 9.642, "b": 10.263, "c": 9.637, "beta": 95}, "sites": [["Ca", "2a", 0, 0, 0], ["Ca", "2a", 0.2529, 0, 0.2491], ["Ca", "2a", 0.5284, 0, 0.5253], ["Ta", "2a", 0.0267, 0, 0.527], ["Ta", "2a", 0.2274, 0, 0.7263], ["Ta", "2a", 0.53, 0, 0.0254], ["Ta", "2a", 0.729, 0, 0.226], ["Ta", "4b", 0.0139, 0.2158, 0.7412], ["Ta", "4b", 0.0173, 0.2827, 0.2415], ["Ta", "4b", 0.2417, 0.2833, 0.0099], ["Ta", "4b", 0.2451, 0.2166, 0.5171], ["O", "4b", 0.0808, 0.3595, 0.8939], ["O", "4b", 0.0907, 0.1345, 0.389], ["O", "4b", 0.1289, 0.1679, 0.127], ["O", "4b", 0.1313, 0.3245, 0.6292], ["O", "4b", 0.1698, 0.1332, 0.8668], ["O", "4b", 0.1738, 0.3638, 0.366], ["O", "4b", 0.3675, 0.3643, 0.1685], ["O", "4b", 0.3694, 0.1337, 0.6713], ["O", "4b", 0.3801, 0.3336, 0.8805], ["O", "4b", 0.3841, 0.1567, 0.3796], ["O", "4b", 0.3907, 0.1338, 0.0884], ["O", "4b", 0.3965, 0.3587, 0.5784]], "relaxed_in": "r²SCAN", "starting_structure": "a guess, made by putting other elements into another crystal's structure, and relaxing or resizing it with learned potentials"}, "values": {"sites": {"Ca1": {"Vzz_1e21_V_per_m2": 3.3, "asymmetry": 0.9, "isotope": "43Ca", "quadrupole_coupling_size_MHz": 3.26, "highest_NQR_line_MHz": 0.638}, "Ca2": {"Vzz_1e21_V_per_m2": 3.0, "asymmetry": 0.85, "isotope": "43Ca", "quadrupole_coupling_size_MHz": 2.96, "highest_NQR_line_MHz": 0.585}, "Ca3": {"Vzz_1e21_V_per_m2": -3.65, "asymmetry": 0.95, "isotope": "43Ca", "quadrupole_coupling_size_MHz": 3.6, "highest_NQR_line_MHz": 0.696}, "Ta1": {"Vzz_1e21_V_per_m2": 24.6, "asymmetry": 0.74, "isotope": "181Ta", "quadrupole_coupling_size_MHz": 1882, "highest_NQR_line_MHz": 380}, "Ta2": {"Vzz_1e21_V_per_m2": 20.1, "asymmetry": 0.56, "isotope": "181Ta", "quadrupole_coupling_size_MHz": 1537, "highest_NQR_line_MHz": 319}, "Ta3": {"Vzz_1e21_V_per_m2": 24.1, "asymmetry": 0.73, "isotope": "181Ta", "quadrupole_coupling_size_MHz": 1849, "highest_NQR_line_MHz": 374}, "Ta4": {"Vzz_1e21_V_per_m2": 18.9, "asymmetry": 0.73, "isotope": "181Ta", "quadrupole_coupling_size_MHz": 1447, "highest_NQR_line_MHz": 292}, "Ta5": {"Vzz_1e21_V_per_m2": 20.2, "asymmetry": 0.72, "isotope": "181Ta", "quadrupole_coupling_size_MHz": 1547, "highest_NQR_line_MHz": 313}, "Ta6": {"Vzz_1e21_V_per_m2": 18.2, "asymmetry": 0.51, "isotope": "181Ta", "quadrupole_coupling_size_MHz": 1396, "highest_NQR_line_MHz": 291}, "Ta7": {"Vzz_1e21_V_per_m2": 21.4, "asymmetry": 0.62, "isotope": "181Ta", "quadrupole_coupling_size_MHz": 1644, "highest_NQR_line_MHz": 338}, "Ta8": {"Vzz_1e21_V_per_m2": 17.5, "asymmetry": 0.54, "isotope": "181Ta", "quadrupole_coupling_size_MHz": 1341, "highest_NQR_line_MHz": 279}, "O1": {"Vzz_1e21_V_per_m2": -3.97, "asymmetry": 0.43, "Vzz_axis": "at 87° to its shortest bond (to Ta)", "isotope": "17O", "quadrupole_coupling_size_MHz": 2.46, "highest_NQR_line_MHz": 0.713}, "O2": {"Vzz_1e21_V_per_m2": -3.38, "asymmetry": 0.5, "Vzz_axis": "at 80° to its shortest bond (to Ta)", "isotope": "17O", "quadrupole_coupling_size_MHz": 2.09, "highest_NQR_line_MHz": 0.602}, "O3": {"Vzz_1e21_V_per_m2": 1.22, "asymmetry": 0.43, "Vzz_axis": "at 39° to its shortest bond (to Ta)", "isotope": "17O", "quadrupole_coupling_size_MHz": 0.755, "highest_NQR_line_MHz": 0.219}, "O4": {"Vzz_1e21_V_per_m2": -2.15, "asymmetry": 0.84, "Vzz_axis": "along b", "isotope": "17O", "quadrupole_coupling_size_MHz": 1.33, "highest_NQR_line_MHz": 0.361}, "O5": {"Vzz_1e21_V_per_m2": -3.47, "asymmetry": 0.64, "Vzz_axis": "at 70° to its shortest bond (to Ta)", "isotope": "17O", "quadrupole_coupling_size_MHz": 2.15, "highest_NQR_line_MHz": 0.604}, "O6": {"Vzz_1e21_V_per_m2": -3.14, "asymmetry": 0.66, "Vzz_axis": "at 84° to its shortest bond (to Ta)", "isotope": "17O", "quadrupole_coupling_size_MHz": 1.95, "highest_NQR_line_MHz": 0.545}, "O7": {"Vzz_1e21_V_per_m2": -3.45, "asymmetry": 0.6, "Vzz_axis": "at 70° to its shortest bond (to Ta)", "isotope": "17O", "quadrupole_coupling_size_MHz": 2.13, "highest_NQR_line_MHz": 0.603}, "O8": {"Vzz_1e21_V_per_m2": -3.19, "asymmetry": 0.72, "Vzz_axis": "at 84° to its shortest bond (to Ta)", "isotope": "17O", "quadrupole_coupling_size_MHz": 1.97, "highest_NQR_line_MHz": 0.547}, "O9": {"Vzz_1e21_V_per_m2": 2.24, "asymmetry": 0.63, "Vzz_axis": "at 14° to its shortest bond (to Ta)", "isotope": "17O", "quadrupole_coupling_size_MHz": 1.39, "highest_NQR_line_MHz": 0.391}, "O10": {"Vzz_1e21_V_per_m2": 2.18, "asymmetry": 0.77, "Vzz_axis": "at 16° to its shortest bond (to Ta)", "isotope": "17O", "quadrupole_coupling_size_MHz": 1.35, "highest_NQR_line_MHz": 0.37}, "O11": {"Vzz_1e21_V_per_m2": -3.32, "asymmetry": 0.47, "Vzz_axis": "at 81° to its shortest bond (to Ta)", "isotope": "17O", "quadrupole_coupling_size_MHz": 2.06, "highest_NQR_line_MHz": 0.593}, "O12": {"Vzz_1e21_V_per_m2": -4.02, "asymmetry": 0.45, "Vzz_axis": "at 77° to its shortest bond (to Ta)", "isotope": "17O", "quadrupole_coupling_size_MHz": 2.49, "highest_NQR_line_MHz": 0.719}}}, "ground_state": {"method": "r²SCAN", "program": "dft", "energy_above_hull_meV_per_atom": 0, "magnetic_order": "none"}, "notes_on_the_results": {"notes": ["By Löwdin's projections, O1's p orbital along the axis of Vzz holds 1.71 electrons, and the two across it 1.61 each on average; O12's p orbital along the axis of Vzz holds 1.71 electrons, and the two across it 1.61 each on average; O5's p orbital along the axis of Vzz holds 1.71 electrons, and the two across it 1.62 each on average. These counts move charge from anions to cations, so they compare only between sites with like neighbours, and to about 0.03 electron. In our tests an imbalance of under 0.2 electron followed the gradient poorly.", "At Ca1, Ca2, Ca3, Ta1, Ta2, Ta3, Ta4, Ta5, Ta6, Ta7 and Ta8, a coarser mesh of k-points may change the gradient by up to a quarter, or by 0.04 × 10²¹ V/m² where it is small.", "Where the asymmetry is near 1, Vzz's sign and axis say little."]}, "run_times": {"this_property": ["r²SCAN single point with electric field gradients, 2 runs (39 atoms): 39 s (120 k-points) and 64 s (240 k-points) on 16 vCPUs (AMD EPYC).", "r²SCAN single point (39 atoms, 192 k-points): 81 s on 16 vCPUs (AMD EPYC).", "Together these used 49 vCPU-minutes."]}}